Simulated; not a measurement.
{"film": "CoSi2", "face": "CoSi₂(110)", "precursor": "CoH(PF3)4", "co_reactants": ["SiHCl3", "H2"], "about": "A calculated cycle of thermal atomic layer deposition (ALD), in growth on one face of the film itself, so it says nothing of nucleation on another material. Its values are calculated, and use a measurement only where they say so. The precursor and the process may never have been tried, and volatility wasn't calculated. * marks an adsorbed species, (g) a gas and (s) a solid. Formulas show which atoms are joined, and no multiple bonds.", "caveat": "In rev-vdW-DF2's tests of this slab with Cl, CO and an adatom, a finer k-mesh than the energies' moved an energy of adsorption by up to 0.03 eV (1.8%), a wider cell (where the site was the same) by 0.02 eV (1.3%), and more held layers by 0.03 eV (1.8%), where the percentages are of those energies' mean size.", "series": ["Thermal ALD on CoSi₂(110) with SiHCl3 and then H2, in which the metal's precursor changes", "Thermal ALD on CoSi₂(110) from CoH(PF3)4, in which the co-reactant changes", "Thermal ALD from CoH(PF3)4 and SiHCl3 and then H2, in which the film or its face changes"], "conditions": "CoH(PF3)4 at 10 Pa for 2 s, then SiHCl3 at 100 Pa for 10 s, then H2 at 100 Pa for 10 s, each followed by 5 s in vacuum.", "method": {"slab": "The slab was cut from the crystal at rev-vdW-DF2's lattice (a = 5.349 Å), and is 7.6 Å thick, with its lowest 60% of atoms held and Co and Si outermost. In rev-vdW-DF2 its surface energy is 16% above that of the lowest face that was tried, (111), at chemical potentials midway between those of the film's equilibria with its two neighbouring solids.", "dft": "Plane-wave PAW DFT in our DFT code. Each adsorbed fragment and each step was calculated alone on a slab about 11 to 14 Å wide. Learned potentials proposed poses and paths, and rev-vdW-DF2 gave the structures and the adsorbates' harmonic vibrations. r²SCAN+rVV10, optB88-vdW and RPBE are single points on those. optB88-vdW is close kin to rev-vdW-DF2, so their agreement shows little. RPBE has no dispersion, and can leave a molecule unbound on those structures, which acts as a false barrier to its landing, so its kinetics means little for bulky precursors.", "network": "The steps were listed by rule: the loss of each ligand, the scissions of small fragments, chosen transfers of H and of ligands, and the ways to volatile products. A step outside that list may be faster. A metal complex or silane that any of our cycles doses is taken only in the pose in which it lands, even where a step makes it on the face. Some have a form that is lower by 0.2 to about 2 eV, so such a step can be far too slow.", "rates": "Harmonic transition-state theory, on the adsorbates' own modes less a saddle's lowest, with those under 50 cm⁻¹ raised to that, and ideal gases with their full entropy. There's no tunnelling, and equivalent paths count once. Diffusion and a molecule's landing in its adsorbed state are assumed to have no barrier. An atom joins or leaves a solid, with no barrier, as a bare adatom. On a flat face a lone one usually lies well above the solid, so the last ligand may leave more easily at a real step or island. A metal atom can also do so with one of the face's O, as at a kink, and in a further run with one halogen. Either can give etching, which may or may not be real. Where DFT's layers of a compound film's own elements, or of Al or Zn, gather into islands, atoms also pass straight between those and the solids, which can speed etching as well as growth, though a step's values are a lone adatom's. Other atoms first have to leave theirs.", "simulation": "Our own mean-field rate equations, with 15 sites a nm² and nothing fitted to measurements, ran from the clean face for up to 100 cycles. Residues can go on building up for thousands, so even a growth that isn't marked as still changing may later fall, or stop. By-products never return, one with a metal, Si or B but no C or H leaves no faster than its vapour pressure in that functional allows (where it isn't also a reactant, and the calculated solids and 100 Pa of O2 can make it up; RPBE's is often many powers of ten above the others', and can give false etching), and the face keeps its structure. In a cycle, residues stay on top and block the face, and a solid that their chemical potentials favour is only noted. The precursor was also run by itself, on the steps that all its cycles on this face share, and once more with its metal's carbides, nitrides, oxides and phosphides free to grow and one atomic layer of the film within reach. Any carbon of its own can also become graphite, with no barrier, in a third such run, and in no other. In those three its own O, and its N except on a nitride, are crowded as its other fragments are. No other solid has a surface of its own, so the model can miss the growth of an oxide that ends a real window. The cycles ended sooner only where they repeated exactly, or were very slow to integrate. Any others are marked as still changing if their deposit varied by over 5% plus 0.005 atoms a nm² in the last 30, unless they swing. A swing's mean can depend on the time steps. The metal and each calculated compound of the film's two elements can grow, with no barrier to nucleation or to mixing, though a bare metal atom reaches a compound only through its pure solid, and one atomic layer of the earlier film can react in each cycle, or in the whole of a reactant's run by itself. Many windows rest on that depth. Si or B that nothing takes up stays adsorbed, so its dose limits itself by assumption. Bare foreign adatoms that are under 1e-20 a site name no solid, unless the face also holds islands of them, or bare carbon chains.", "crowding": "A fragment's binding weakens as in DFT's layers of it, or of one with the same two or more atoms other than H, and steeply beyond the densest, which a small cell can make too sharp for a large ligand. Any other, and NH3, is raised by the layer's spreading pressure times its van der Waals footprint, and if it's volatile by at most its binding. Any attraction in DFT's layers is left out, unless single atoms gather into islands. A gas with a calculated vapour pressure counts as volatile above 1e-4 Pa, a sharp switch that can itself start or stop the growth. Only this cycle's own layers lend their curves, so another cycle on this face may crowd the same fragment differently. A molecule that may lie on top of the layer takes almost no room, so one that evaporates slowly can pile up past a layer. A metal complex's saddle is raised as its reactants are, and any other by the mean of its two sides. There are no hydrogen bonds between unlike species, so NH3 and H2O are hindered too much. In 5678 of our rev-vdW-DF2 calculations of a fragment or a saddle in a layer of another, made after this rule was chosen, the mean rise was 0.52 eV, and 0.80 eV by this rule, whose mean error was 0.50 eV (77% of the rises' mean size). 40% of those layers were of O, CO, Cl or F, and 75% on pure metals. A full layer can jam, since a step's products need their whole size in it, which can give a false lack of growth. Growth can be very sensitive to those sizes: making one residue 7% smaller cut one cycle's a hundredfold, and giving fragments that differ only in H their own sizes, in place of one, moved some onsets by over 200 K, in several functionals alike. The model also assumes that H crowds only H, that bare metal atoms crowd only each other, that a co-reactant's own O, N, halogen, Si, B, Al or Zn species crowd only each other (but for O beside a halide or oxide precursor), and that all the rest crowd each other. In DFT's layers those groups do crowd each other. The assumption stands in for a real layer's defects and for reactions on top of it, so the groups' amounts can add up to more than a real face holds. One further run has a single group."}, "checks_against_measurements": ["This model missed our pass mark against published processes (70% of each outcome right, and temperatures within 50 K, better than guessing their median and 75% in order). So did an earlier version, whose cases guided its changes. It ran at its own doses, on flat faces, and is fitted to no case, but wasn't built blind to any. Growth counted, self-limited or not, at any temperature that the paper tried, unless one foreign solid stayed favoured. The figures are rev-vdW-DF2's. Its new cases are too few for a pass. Of 6 processes that grew the metal, it grew it in 3, but all of those are just old cases with one more dose. In 6 that grew an oxide or a nitride, it grew no metal, but nothing else either. For 7 precursors, its temperatures of decomposition were a mean 219 K from the published ones (42% of the absolute temperature; +162 K with its sign), or 120 K (23%; +40 K) if their carbon can become graphite, against 85 K for guessing their median. Many of the published ones are only upper bounds, and one is disputed. On the old cases, which are no test of the changes, it grew the metal in 19 of the 24 that did (RPBE in 4, and rev-vdW-DF2 in 2 if every adsorbate crowds every other), and wrongly in 3 of the 11 that didn't. It was off by 78 K (16%; +58 K) in 18 lowest reported temperatures of growth, against 47 K for guessing, and by 267 K (50%; +255 K) in 8 of decomposition, or 126 K (24%; +37 K) with graphite, against 86 K. Temperatures outside 50 to 650 °C count as those ends, and without graphite 9 of the 15 precursors didn't decompose below 650 °C. Most of the processes that grew the metal burn the ligands of Ru, Rh or Ir, and none confirms the model's growth from a chloride, or of a silicide or an aluminide.", "The model also missed our pass mark on published processes for Co, Cu, Ni, Pt, W and four nitrides, with no silicide or aluminide among them. They were listed beforehand, but the model was then changed after runs on closely related cycles, and a few weren't calculated. In rev-vdW-DF2 it grew the metal in 13 of 15 that did (7 if every adsorbate crowds every other, and 4 in RPBE), though two of those were only a Cu precursor's own decomposition. The count stayed at 13 until more of nitrogen's steps were added, which made it 14, but that came after these results had been seen, so the gain is no test. It grew the metal in just 2 of 12 more that had been set aside as poorer tests. It grew a conducting nitride in 2 of 10 that did, and only from 450 °C. Of 28 that gave an oxide, another nitride or nothing, it wrongly grew the conductor in 11 (4 with that crowding), and nothing in 14. With O₂ or O₃ as the only co-reactant, all 12 processes of Co, Cu, Ni and W really gave oxides, but it gave the metal in 7. It was off by a mean 122 K (23% of the absolute temperature; +89 K with its sign) in 11 lowest reported temperatures of growth, most of all on the nitrides, against 79 K for guessing their median. In 11 temperatures of decomposition, many only bounds and none on Cu or Ni, it was off by 264 K (51%; +264 K), or 135 K (26%; +84 K) with graphite, against 66 K. Those figures count as 650 °C the 2 that didn't grow below that, and the 7 that didn't decompose (1 with graphite).", "Against the tabulated enthalpies of 26 whole reactions of 12 precursors (halides, carbonyls and RuO₄), for each molecule of precursor, the mean absolute error was 1.57 eV (47% of the mean size) in rev-vdW-DF2, 1.59 (47%) in r²SCAN+rVV10, 1.94 (57%) in optB88-vdW and 1.76 (52%) in RPBE. Every one was too far uphill in every method, so the methods' spread doesn't show this error. VASP repeated three of them in all but RPBE, and was a further 0.05 to 0.36 eV uphill (2% to 13% of the error). In rev-vdW-DF2, 93 differences between them of over 0.3 eV (5.1 on average) were 15% off, and 95% had the right sign. So rev-vdW-DF2 missed our pass mark (0.5 eV and 15%). For 3 that burn two precursors' ligands, the mean absolute error was 5.53 eV (8.9% of the mean size) in rev-vdW-DF2, 4.46 (7.1%) in r²SCAN+rVV10, 5.67 (9.1%) in optB88-vdW and 4.88 (7.8%) in RPBE. So rev-vdW-DF2 missed our pass mark (the same).", "Against 15 barriers of small molecules on Ru, Rh, Ir and NiAl, derived from measurements (three are those of functionals that match molecular beams, one of them RPBE), the mean absolute error was 0.41 eV (46% of the mean size) in rev-vdW-DF2, 0.50 (55%) in r²SCAN+rVV10, 0.35 (39%) in optB88-vdW and 0.16 (18%) in RPBE. On average rev-vdW-DF2 put the 7 from the gas 0.56 eV (77%) too low, the 5 splittings on the surface 0.29 eV (31%) too low and the 3 recombinations 0.28 eV (22%) too high. In rev-vdW-DF2, 29 differences between them of over 0.2 eV (0.87 on average) were 58% off, and 86% had the right sign. So rev-vdW-DF2 missed our pass mark (0.2 eV and 25%, with differences under 50% off and 85% right in sign). RPBE met it. Trends between faces are barely tested. No measured case had a halogen, a precursor or a large ligand, or was on Mo or a silicide.", "Against 9 binding energies of H, O and small molecules on Ru, Rh and Ir, derived from measurements, the mean absolute error was 0.33 eV (29% of the mean size) in rev-vdW-DF2, 0.49 (43%) in r²SCAN+rVV10, 0.33 (29%) in optB88-vdW and 0.29 (25%) in RPBE. In rev-vdW-DF2, all of them were too strong. RPBE's error is mostly that of NH₃ and two alkanes, which it binds too weakly or not at all. In rev-vdW-DF2, 7 differences between them of over 0.2 eV (0.61 on average) were 25% off, and 100% had the right sign. So rev-vdW-DF2 missed our pass mark (0.2 eV and 25%, with differences under 50% off and 85% right in sign). Trends between faces are barely tested. No measured case had a halogen, a precursor or a large ligand, or was on Mo or a compound."], "this_network": {"fragments": 60, "steps": {"with a saddle": 71, "with no saddle on their lowest proposed path": 1, "with an estimated top": 3, "dropped, since a fragment of theirs falls apart by itself": 5}, "layers": 11}, "how_steps_are_given": "Each functional's list is the reaction energy and the barrier (electronic, in eV), and log10 of the rate constant per second at 200, 300 and 400 °C. All are for the bare face, and count from reactants that lie apart, so crowding changes them. A rate is the constant times each reactant's coverage, and a landing's is for one site at its dose's pressure. The bonds and the prefactor are rev-vdW-DF2's, and the prefactor goes with the electronic barrier at 300 °C. The lists of fastest steps rank only scissions, chosen transfers and desorption, and not additions or most other reverse steps, which may be faster.", "cycle": {"simulation": "rev-vdW-DF2's at 400 °C", "outcome": "no growth of CoSi2, with solid Co2P favoured", "route": "A closed route for one unit of film, which doesn't run at any useful rate. It's pieced together from the commonest steps in any of that simulation's cycles, with a preference for taking up a co-reactant and for ordinary by-products.", "net": {"reaction": "CoH(PF3)4(g) + 2 SiHCl3(g) + 3/2 H2(g) → CoSi2(s) + 4 PF3(g) + 6 HCl(g)", "electronic energy, and free energy at 200, 300 and 400 °C with each gas at 1 bar, in eV": {"rev-vdW-DF2": [5.13, 0.9, 0.09, -0.72], "r²SCAN+rVV10": [6.29, 2.06, 1.25, 0.44], "optB88-vdW": [5.56, 1.33, 0.52, -0.29], "RPBE": [4.46, 0.23, -0.59, -1.39]}, "agreement": "The functionals disagree on the sign at 300 °C, where they differ by up to 1.84 eV, or 300% of its mean size.", "by_other_methods": {"about": "Enthalpy at 298 K, partly from measurement. The gases and the solid's free atoms are in each method, in Gaussians, with rev-vdW-DF2's vibrations. The atoms condense by their elements' measured enthalpies of sublimation (CRC Handbook, 2000), and a compound forms from its elements in rev-vdW-DF2. It has no spin–orbit coupling, whose lowering of a heavy atom would put deposition further downhill. No rate or simulation uses it. Against the tabulated enthalpies of 12 reductions of gaseous halides and oxides by H₂, the mean absolute error was 0.46 eV (20% of the mean size) in ωB97M-V, 0.55 (23%) in ωB97M(2) and 0.35 (15%) in CCSD(T). So ωB97M-V missed our pass mark (0.5 eV and 15%). On the 26 reactions by which the slabs' methods were checked, the mean absolute error was 0.72 eV (21% of the mean size) in ωB97M-V, 0.85 (25%) in ωB97M(2) and 0.32 (9.4%) in CCSD(T). On the 3 that burn ligands, the mean absolute error was 1.68 eV (2.7% of the mean size) in ωB97M-V, 1.68 (2.7%) in ωB97M(2) and 0.32 (2.1%) in CCSD(T) (on the 1 that gave a value). No scored case had Rh or Ir. The double hybrid ωB97M(2) can break down on Ni and Co complexes: it gives 4.0 eV for Ni(CO)4 → Ni + 4 CO, over twice CCSD(T)'s 1.9. No scored case had Co.", "enthalpy_at_25_°C_eV": {"ωB97M-V": 3.97, "ωB97M(2)": 7.06}}}, "doses": [{"dose": "CoH(PF3)4", "sum": "CoH(PF3)4(g) → CoH* + 4 PF3(g)", "steps": [{"step": "CoH(PF3)4(g) → CoH(PF3)4*", "rev-vdW-DF2": [-0.54, 0.0, 3.6, 3.3, 2.8], "r²SCAN+rVV10": [-0.65, 0.0, 3.6, 3.6, 3.5], "optB88-vdW": [-0.75, 0.0, 3.6, 3.6, 3.5], "RPBE": [0.27, 0.27, -4.5, -3.8, -3.3]}, {"step": "CoH(PF3)4* → Co(PF3)4* + H*", "rev-vdW-DF2": [0.33, 0.55, 8.0, 8.8, 9.5], "r²SCAN+rVV10": [0.26, 0.59, 7.5, 8.5, 9.2], "optB88-vdW": [0.31, 0.54, 8.0, 8.9, 9.5], "RPBE": [0.83, 1.01, 3.1, 4.8, 6.0], "bonds_at_the_saddle": "Co–H 2.33 Å", "log10_prefactor": 13.6}, {"step": "Co(PF3)4* → Co(PF3)3* + PF3*", "rev-vdW-DF2": [-2.9, 0.36, 7.2, 7.9, 8.4], "r²SCAN+rVV10": [-3.31, 0.17, 9.3, 9.6, 9.8], "optB88-vdW": [-2.71, 0.45, 6.3, 7.1, 7.7], "RPBE": [-2.54, 0.93, 1.2, 2.9, 4.1], "bonds_at_the_saddle": "Co–P 2.22 Å", "log10_prefactor": 11.1}, {"step": "Co(PF3)3* → Co(PF3)2* + PF3*", "rev-vdW-DF2": [-0.24, 0.82, 3.9, 5.4, 6.5], "r²SCAN+rVV10": [-0.16, 1.01, 1.9, 3.8, 5.1], "optB88-vdW": [-0.28, 0.79, 4.3, 5.7, 6.8], "RPBE": [-0.44, 0.87, 3.4, 5.0, 6.2], "bonds_at_the_saddle": "Co–P 2.17 Å", "log10_prefactor": 12.7}, {"step": "Co(PF3)2* → Co(PF3)* + PF3*", "rev-vdW-DF2": [-1.62, 0.39, 9.0, 9.7, 10.2], "r²SCAN+rVV10": [-1.81, 0.46, 8.2, 9.0, 9.6], "optB88-vdW": [-1.46, 0.45, 8.3, 9.1, 9.7], "RPBE": [-1.59, 0.47, 8.0, 8.9, 9.5], "bonds_at_the_saddle": "Co–P 2.15 Å", "log10_prefactor": 13.1}, {"step": "Co(PF3)* → Co* + PF3*", "rev-vdW-DF2": [-0.19, 0.79, 4.2, 5.7, 6.7], "r²SCAN+rVV10": [-0.12, 0.9, 3.0, 4.7, 5.8], "optB88-vdW": [-0.24, 0.83, 3.8, 5.4, 6.4], "RPBE": [-0.26, 0.84, 3.7, 5.2, 6.3], "bonds_at_the_saddle": "Co–P 2.35 Å", "log10_prefactor": 12.6}, {"step": "PF3* → PF3(g)", "times": "4", "rev-vdW-DF2": [1.46, 1.46, 2.0, 4.5, 6.3], "r²SCAN+rVV10": [1.79, 1.79, -1.5, 1.6, 3.8], "optB88-vdW": [1.47, 1.47, 1.9, 4.4, 6.2], "RPBE": [0.94, 0.94, 7.6, 9.1, 10.1], "log10_prefactor": 17.3}, {"step": "Co* + H* → CoH*", "rev-vdW-DF2": [0.13, 0.43, 8.9, 9.7, 10.3], "r²SCAN+rVV10": [0.18, 0.5, 8.2, 9.1, 9.7], "optB88-vdW": [0.14, 0.45, 8.7, 9.5, 10.1], "RPBE": [0.15, 0.45, 8.8, 9.6, 10.1], "bonds_at_the_saddle": "Co–H 2.64 Å", "log10_prefactor": 13.5}]}, {"dose": "SiHCl3", "sum": "5/2 CoH* + 2 SiHCl3(g) → CoSi2(s) + 3/2 CoCl* + 9/2 HCl(g)", "steps": [{"step": "SiHCl3(g) → SiHCl3*", "times": "2", "rev-vdW-DF2": [-0.43, 0.0, 4.8, 4.8, 4.8], "r²SCAN+rVV10": [-0.48, 0.0, 4.8, 4.8, 4.8], "optB88-vdW": [-0.53, 0.0, 4.8, 4.8, 4.8], "RPBE": [0.24, 0.24, -1.4, -0.7, -0.2]}, {"step": "SiHCl3* → SiCl3* + H*", "times": "2", "note": "Its lowest proposed path had no saddle. Any further barrier is the height of a pose on that path over the lowest one.", "rev-vdW-DF2": [-0.87, 0.0, 13.0, 13.1, 13.1], "r²SCAN+rVV10": [-1.07, 0.0, 13.0, 13.1, 13.1], "optB88-vdW": [-0.74, 0.0, 13.0, 13.1, 13.1], "RPBE": [-0.56, 0.0, 13.0, 13.1, 13.1], "log10_prefactor": 13.1}, {"step": "SiCl3* → SiCl2* + Cl*", "times": "2", "rev-vdW-DF2": [-0.01, 0.15, 10.9, 11.2, 11.4], "r²SCAN+rVV10": [-0.1, 0.13, 11.2, 11.4, 11.6], "optB88-vdW": [0.0, 0.17, 10.6, 11.0, 11.2], "RPBE": [0.01, 0.17, 10.6, 11.0, 11.2], "bonds_at_the_saddle": "Cl–Si 2.56 Å", "log10_prefactor": 12.5}, {"step": "SiCl2* → SiCl* + Cl*", "times": "2", "rev-vdW-DF2": [-0.48, 0.34, 9.2, 9.9, 10.3], "r²SCAN+rVV10": [-0.7, 0.31, 9.6, 10.1, 10.5], "optB88-vdW": [-0.32, 0.47, 7.9, 8.7, 9.3], "RPBE": [-0.48, 0.35, 9.2, 9.8, 10.2], "bonds_at_the_saddle": "Si–Cl 2.61 Å", "log10_prefactor": 12.8}, {"step": "SiCl* → Cl* + Si*", "times": "2", "rev-vdW-DF2": [0.43, 0.95, 2.8, 4.5, 5.8], "r²SCAN+rVV10": [0.47, 1.23, -0.3, 2.0, 3.6], "optB88-vdW": [0.31, 0.86, 3.8, 5.4, 6.5], "RPBE": [0.6, 1.21, 0.0, 2.2, 3.8], "bonds_at_the_saddle": "Si–Cl 2.77 Å", "log10_prefactor": 12.9}, {"step": "CoH* → Co* + H*", "times": "5/2", "rev-vdW-DF2": [-0.13, 0.3, 9.9, 10.4, 10.8], "r²SCAN+rVV10": [-0.18, 0.32, 9.8, 10.3, 10.7], "optB88-vdW": [-0.14, 0.31, 9.8, 10.4, 10.8], "RPBE": [-0.15, 0.3, 10.0, 10.5, 10.9], "bonds_at_the_saddle": "Co–H 2.64 Å", "log10_prefactor": 13.1}, {"step": "Co* + Cl* → CoCl*", "times": "3/2", "rev-vdW-DF2": [0.51, 0.56, 6.9, 8.0, 8.7], "r²SCAN+rVV10": [0.54, 0.65, 6.0, 7.2, 8.0], "optB88-vdW": [0.54, 0.54, 7.1, 8.1, 8.8], "RPBE": [0.55, 0.55, 7.2, 8.2, 8.9], "bonds_at_the_saddle": "Co–Cl 2.80 Å", "log10_prefactor": 12.9}, {"step": "Cl* + H* → HCl*", "times": "9/2", "rev-vdW-DF2": [1.09, 1.17, 1.6, 3.7, 5.1], "r²SCAN+rVV10": [1.31, 1.41, -1.0, 1.5, 3.3], "optB88-vdW": [1.06, 1.15, 1.7, 3.8, 5.2], "RPBE": [0.92, 1.01, 3.2, 5.0, 6.3], "bonds_at_the_saddle": "Cl–H 1.47 Å", "log10_prefactor": 13.9}, {"step": "HCl* → HCl(g)", "times": "9/2", "rev-vdW-DF2": [0.28, 0.28, 11.7, 12.0, 12.2], "r²SCAN+rVV10": [0.34, 0.34, 10.9, 11.4, 11.7], "optB88-vdW": [0.31, 0.31, 11.3, 11.7, 12.0], "RPBE": [-0.08, 0.0, 13.0, 13.1, 13.1], "log10_prefactor": 14.4}, {"step": "Co* → Co(s)", "reaction_energy_eV": {"rev-vdW-DF2": 1.18, "r²SCAN+rVV10": 1.08, "optB88-vdW": 1.07, "RPBE": 1.26}}, {"step": "1/2 Co(s) + Si* → 1/2 CoSi2(s)", "times": "2", "reaction_energy_eV": {"rev-vdW-DF2": -0.68, "r²SCAN+rVV10": -0.55, "optB88-vdW": -0.61, "RPBE": -0.56}}]}, {"dose": "H2", "sum": "3/2 CoCl* + 3/2 H2(g) → 3/2 CoH* + 3/2 HCl(g)", "steps": [{"step": "H2(g) → H2*", "times": "3/2", "rev-vdW-DF2": [-0.39, 0.0, 5.8, 5.7, 5.7], "r²SCAN+rVV10": [-0.52, 0.0, 5.8, 5.7, 5.7], "optB88-vdW": [-0.36, 0.0, 5.8, 5.7, 5.7], "RPBE": [-0.22, 0.0, 5.7, 5.5, 5.3]}, {"step": "CoCl* → Co* + Cl*", "times": "3/2", "rev-vdW-DF2": [-0.51, 0.05, 11.8, 11.8, 11.9], "r²SCAN+rVV10": [-0.54, 0.11, 11.1, 11.3, 11.4], "optB88-vdW": [-0.54, 0.0, 12.3, 12.3, 12.3], "RPBE": [-0.55, 0.0, 12.5, 12.5, 12.4], "bonds_at_the_saddle": "Co–Cl 2.80 Å", "log10_prefactor": 12.3}, {"step": "Co* + H2* → CoH* + H*", "times": "3/2", "note": "Its top isn't a converged saddle, but is held where a learned potential's was.", "rev-vdW-DF2": [0.0, 0.36, 9.8, 10.4, 10.8], "r²SCAN+rVV10": [-0.11, 0.3, 10.5, 10.9, 11.2], "optB88-vdW": [0.04, 0.43, 9.0, 9.7, 10.2], "RPBE": [0.08, 0.42, 9.2, 9.8, 10.3], "log10_prefactor": 13.5}, {"step": "Cl* + H* → HCl*", "times": "3/2", "values": "as above"}, {"step": "HCl* → HCl(g)", "times": "3/2", "values": "as above"}]}]}, "competing_reactions": {"fastest_steps_of_each_reactant_and_ligand": {"CoH(PF3)4*": [{"step": "CoH(PF3)4* → CoH(PF3)4(g)", "rev-vdW-DF2": [0.54, 0.54, 12.5, 13.1, 13.1], "r²SCAN+rVV10": [0.65, 0.65, 11.3, 12.4, 13.0], "optB88-vdW": [0.75, 0.75, 10.3, 11.5, 12.3], "RPBE": [-0.27, 0.0, 13.0, 13.1, 13.1], "log10_prefactor": 17.9}, {"step": "CoH(PF3)4* → Co(PF3)4* + H*", "values": "as above"}, {"step": "CoH(PF3)4* + H* → Co(PF3)4* + H2*", "rev-vdW-DF2": [0.46, 0.67, 7.2, 8.3, 9.2], "r²SCAN+rVV10": [0.55, 0.9, 4.6, 6.2, 7.4], "optB88-vdW": [0.4, 0.65, 7.4, 8.5, 9.3], "RPBE": [0.9, 0.9, 3.5, 5.3, 6.6], "bonds_at_the_saddle": "Co–H 2.30 Å, H–H 0.91 Å", "log10_prefactor": 14.2}], "SiHCl3*": [{"step": "SiHCl3* → SiCl3* + H*", "values": "as above"}, {"step": "SiHCl3* → SiHCl3(g)", "rev-vdW-DF2": [0.43, 0.43, 12.1, 12.7, 13.1], "r²SCAN+rVV10": [0.48, 0.48, 11.6, 12.3, 12.8], "optB88-vdW": [0.53, 0.53, 11.1, 11.9, 12.4], "RPBE": [-0.24, 0.0, 13.0, 13.1, 13.1], "log10_prefactor": 16.5}, {"step": "SiHCl3* → SiHCl2* + Cl*", "rev-vdW-DF2": [-0.89, 0.37, 8.5, 9.1, 9.5], "r²SCAN+rVV10": [-1.13, 0.3, 9.2, 9.7, 10.1], "optB88-vdW": [-0.76, 0.46, 7.5, 8.3, 8.8], "RPBE": [-0.6, 0.67, 5.2, 6.4, 7.2], "bonds_at_the_saddle": "Si–Cl 2.15 Å", "log10_prefactor": 12.3}], "H2*": [{"step": "H2* → 2 H*", "rev-vdW-DF2": [-0.13, 0.21, 12.0, 12.3, 12.5], "r²SCAN+rVV10": [-0.29, 0.2, 12.2, 12.5, 12.7], "optB88-vdW": [-0.09, 0.25, 11.7, 12.0, 12.3], "RPBE": [-0.07, 0.24, 11.8, 12.1, 12.3], "bonds_at_the_saddle": "H–H 1.38 Å", "log10_prefactor": 14.2}, {"step": "H2* → H2(g)", "rev-vdW-DF2": [0.39, 0.39, 11.3, 11.8, 12.2], "r²SCAN+rVV10": [0.52, 0.52, 9.9, 10.7, 11.2], "optB88-vdW": [0.36, 0.36, 11.6, 12.1, 12.4], "RPBE": [0.22, 0.22, 13.0, 13.1, 13.1], "log10_prefactor": 15.3}], "PF3*": [{"step": "PF3* → PF2* + F*", "rev-vdW-DF2": [0.03, 0.87, 3.6, 5.1, 6.3], "r²SCAN+rVV10": [0.01, 0.93, 3.0, 4.7, 5.9], "optB88-vdW": [0.02, 0.89, 3.4, 5.0, 6.1], "RPBE": [0.13, 0.99, 2.3, 4.1, 5.4], "bonds_at_the_saddle": "P–F 2.02 Å", "log10_prefactor": 12.8}, {"step": "PF3* → PF3(g)", "values": "as above"}]}, "the_precursor_alone": {"about": "One dose and purge of the precursor on the clean face at 400 °C, in rev-vdW-DF2's simulation.", "gases_given_off_less_taken_up_per_nm2": {"SiF2(g)": 1.4, "PF3(g)": 1.3, "CoH(PF3)4(g)": -0.56, "H2(g)": 0.28}, "left_on_each_nm2": {"Si*": 6.2, "Co*": 3.9, "P*": 0.97, "SiF*": 0.2}, "one_of_its_routes": "CoH(PF3)4(g) → Co* + 4 PF3(g) + 1/2 H2(g)", "steps": [{"step": "CoH(PF3)4(g) → CoH(PF3)4*", "values": "as above"}, {"step": "CoH(PF3)4* → Co(PF3)4* + H*", "values": "as above"}, {"step": "Co(PF3)4* → Co(PF3)3* + PF3*", "values": "as above"}, {"step": "Co(PF3)3* → Co(PF3)2* + PF3*", "values": "as above"}, {"step": "Co(PF3)2* → Co(PF3)* + PF3*", "values": "as above"}, {"step": "Co(PF3)* → Co* + PF3*", "values": "as above"}, {"step": "PF3* → PF3(g)", "times": "4", "values": "as above"}, {"step": "2 H* → H2*", "times": "1/2", "rev-vdW-DF2": [0.13, 0.34, 10.7, 11.4, 11.8], "r²SCAN+rVV10": [0.29, 0.49, 9.2, 10.1, 10.7], "optB88-vdW": [0.09, 0.34, 10.7, 11.4, 11.8], "RPBE": [0.07, 0.31, 11.1, 11.7, 12.1], "bonds_at_the_saddle": "H–H 1.38 Å", "log10_prefactor": 14.4}, {"step": "H2* → H2(g)", "times": "1/2", "values": "as above"}]}, "by_thermodynamics": {"about": "Each reactant's most favourable overall reaction by itself or with the film, whatever its rate, among the calculated solids and this network's gases, by rev-vdW-DF2's free energy at 300 °C.", "CoH(PF3)4": {"reaction": "2 CoSi2(s) + CoH(PF3)4(g) → 2 CoP2(s) + CoSi(s) + 3 SiF4(g) + 1/2 H2(g)", "electronic energy, and free energy at 200, 300 and 400 °C with each gas at 1 bar, in eV": {"rev-vdW-DF2": [-9.94, -11.48, -11.77, -12.06], "r²SCAN+rVV10": [-9.91, -11.46, -11.75, -12.03], "optB88-vdW": [-10.19, -11.74, -12.03, -12.31], "RPBE": [-9.32, -10.87, -11.16, -11.44]}, "agreement": "The functionals agree on the sign at 300 °C, where they differ by up to 0.87 eV, or 7% of its mean size."}, "SiHCl3": {"reaction": "SiHCl3(g) → 1/4 Si(s) + 3/4 SiCl4(g) + 1/2 H2(g)", "electronic energy, and free energy at 200, 300 and 400 °C with each gas at 1 bar, in eV": {"rev-vdW-DF2": [-0.01, -0.08, -0.09, -0.1], "r²SCAN+rVV10": [0.0, -0.07, -0.08, -0.09], "optB88-vdW": [0.0, -0.06, -0.07, -0.09], "RPBE": [0.08, 0.01, 0.0, -0.01]}, "agreement": "The functionals disagree on the sign at 300 °C, where they differ by up to 0.09 eV."}, "H2": "none"}, "decomposition_in_the_gas": {"method": "Single points in Gaussian bases in our DFT code, on PBE0-D3(BJ) structures, for the single steps that a search with the learned potential OrbMol-v2 found likeliest. Saddles have transition-state theory's rates, and bonds that break without one a ceiling, from rejoining at every collision. The rates are for 10 Pa of the vapour in 100 Pa of N2, and are forward ones alone, so less is lost where the products rejoin. Surfaces, chains and routes of several steps aren't counted, and can be far faster. Against 5 measured rates of silanes' and aluminium alkyls' eliminations at high pressure, the rates were off by a mean factor of 18.1 in ωB97M-V, 19.8 in PBE0-D3(BJ) and 86.0 in r²SCAN-D4. As free-energy barriers, in ωB97M-V, 8 differences between them of over 0.2 eV (0.68 on average) were 29% off, and 100% had the right sign. So ωB97M-V missed our pass mark (tenfold, with differences under 50% off and 85% right in sign). No transition metal's rate was checked, nor the slowing at low pressure. These rates aren't in the simulation.", "CoH(PF3)4": {"fastest_at_400_°C": "CoH(PF3)4 → CoH(PF3)3 + PF3", "log10 of a ceiling on the calculated channels' forward rate per second at 200, 300 and 400 °C": {"ωB97M-V": [-0.3, 3.3, 5.7], "PBE0-D3(BJ)": [-1.5, 2.3, 5.0], "r²SCAN-D4": [-3.6, 0.6, 3.5], "ωB97M(2)": [-6.0, -1.4, 1.8], "CCSD(T)": [-2.4, 1.6, 4.3]}}, "SiHCl3": {"fastest_at_400_°C": "SiHCl3 → SiCl2 + HCl", "log10 of the calculated channels' forward rate per second at 200, 300 and 400 °C": {"ωB97M-V": [-18.0, -12.5, -8.6], "PBE0-D3(BJ)": [-16.2, -11.0, -7.4], "r²SCAN-D4": [-15.6, -10.5, -7.0], "ωB97M(2)": [-18.8, -13.1, -9.2], "CCSD(T)": [-18.4, -12.8, -8.9]}}, "H2": {"fastest_at_400_°C": "H2 → 2 H", "log10 of a ceiling on the calculated channels' forward rate per second at 200, 300 and 400 °C": {"ωB97M-V": [-39.8, -31.6, -25.8], "PBE0-D3(BJ)": [-38.0, -30.1, -24.5], "r²SCAN-D4": [-39.4, -31.3, -25.6], "ωB97M(2)": [-39.8, -31.6, -25.8], "CCSD(T)": [-40.2, -31.9, -26.1]}}}}, "simulated_growth": {"about": "Simulated every 25 °C. Growth is the metal's atoms a nm² in the last cycle, and counts from 0.15. It's unlimited, as in chemical vapour deposition, if it's over 30 or if a dose of the precursor by itself still deposits over a quarter as much after 200 to 1,900 s of it, on the shared steps, which lack any traps or routes that this cycle's add. That deposit may then still be changing, by tenfold or more. What one reactant deposits otherwise is named at about that share, and etching is a net loss of the metal. Such rates assume an endless supply of gas. Self-limited growth needn't be saturated, since the cycle may clear the residues that stop a reactant by itself. A window is where growth is self-limited, the metal's share of the deposit is within 9 at.% of the film's, the precursor doesn't go on depositing with its residues, and no foreign solid is named. One is named only if it's favoured at the end of every dose (in unlimited growth, of the precursor's), among the elements and the incomplete set of compounds, nearly all binary, that were calculated. The face also has to hold over one atom a nm² of each of its foreign elements, even if only in whole ligands, so a solid may be favoured within a window too. Of several, the one that gains most for each of its atoms is named, though another may be more stable. All four functionals put every checked deposition from a halide, a carbonyl or RuO4 too far uphill, by about half of its enthalpy's mean size, so a lack of growth, or etching, may be false even where they agree.", "doubt": "Any metal from the precursor by itself grows at this compound face's rates, though it would soon cover the face, so such growth may be false. Up to 400 °C the film is etched as CoCl2 in only some functionals (400 °C in r²SCAN+rVV10; 400 °C in optB88-vdW; 400 °C in RPBE), so that may be their error.", "rev-vdW-DF2": {"outcomes": {"50 to 250 °C": "no growth of CoSi2", "275 to 450 °C": "no growth of CoSi2, with solid Co2P favoured", "475 to 550 °C": "etching, with solid Co2P favoured", "575 °C": "etching, with solid Co2P favoured; a dose converts or removes nearly all of the main solid within reach, so the amounts may depend on that assumed depth", "600 to 650 °C": "etching; a dose converts or removes nearly all of the main solid within reach, so the amounts may depend on that assumed depth"}, "°C": [100, 150, 200, 250, 300, 350, 400], "Co in a cycle": [0, -0.011, 0, 0.0052, 0, 0, -0.0074], "Si in a cycle": [-0.0097, -0.051, 0, 0.0052, 0, 0, -0.015], "Co from the precursor alone": [0, 0, 0, 0.006, 0.0071, 0.0062, 0.011], "still_changing_in_the_last_cycle": "150 and 325 °C", "where_the_film_loses_almost_only_Si,_which_can't_last": "125 °C", "at_400_°C_where_the_cycles_give_no_growth": {"left_on_each_nm2": {"Co*": 5.0, "CoH*": 4.2, "CoCl*": 4.2, "P*": 1.2}, "most_limiting_step": "Cl* + H* → HCl*, in the dose and purge of H2. Its barrier on the bare face is 1.17 eV. Made ten times faster both ways, it raises the growth a few cycles later from -0.0074 to 0.1, the most of 14 tried that pile up no residue. Over the last 20 of 200 more cycles the mean growth is 0.012 with that haste, and -0.0074 without."}}, "r²SCAN+rVV10": {"outcomes": {"50 to 375 °C": "no growth of CoSi2", "400 °C": "etching", "425 to 650 °C": "etching; a dose converts or removes nearly all of the main solid within reach, so the amounts may depend on that assumed depth"}, "°C": [100, 150, 200, 250, 300, 350, 400], "Co in a cycle": [0, 0, 0, 0, 0, 0, -0.84], "Si in a cycle": [0, 0, 0.0078, 0, 0, 0, -1.7], "Co from the precursor alone": [0.017, 0, 0, 0, 0, 0, 0], "still_changing_in_the_last_cycle": "50 °C", "where_the_film_loses_almost_only_Si,_which_can't_last": "275 °C", "at_375_°C_where_the_cycles_give_no_growth": {"left_on_each_nm2": {"Co*": 5.0, "P*": 2.2, "CoH*": 1.6}}}, "optB88-vdW": {"outcomes": {"50 to 275 °C": "no growth of CoSi2", "300 to 375 °C": "no growth of CoSi2, with solid Co2P favoured", "400 to 450 °C": "etching, with solid Co2P favoured", "475 to 625 °C": "etching; a dose converts or removes nearly all of the main solid within reach, so the amounts may depend on that assumed depth", "650 °C": "etching; a dose converts or removes nearly all of the main solid within reach, so the amounts may depend on that assumed depth; the precursor by itself deposits more if its residues can form Co2P"}, "°C": [100, 150, 200, 250, 300, 350, 400], "Co in a cycle": [0, 0, 0, 0.0067, 0.028, -0.044, -0.3], "Si in a cycle": [-0.0063, 0, 0, 0.0068, 0.014, -0.087, -0.6], "Co from the precursor alone": [0, 0, 0, 0.0063, 0.016, 0.029, 0.028], "still_changing_in_the_last_cycle": "125, 275 and 375 to 400 °C", "at_375_°C_where_the_cycles_give_no_growth": {"left_on_each_nm2": {"Co*": 5.0, "P*": 3.8, "CoCl*": 3.2, "CoH*": 1.2}}}, "RPBE": {"outcomes": {"50 to 375 °C": "no growth of CoSi2", "400 to 425 °C": "etching", "450 to 650 °C": "etching; a dose converts or removes nearly all of the main solid within reach, so the amounts may depend on that assumed depth"}, "°C": [100, 150, 200, 250, 300, 350, 400], "Co in a cycle": [0, -0.009, -0.0081, 0, -0.0051, -0.056, -0.2], "Si in a cycle": [0, -0.022, -0.017, 0, -0.011, -0.11, -0.39], "Co from the precursor alone": [0, 0, 0, 0, 0, 0, "etches all within reach"], "still_changing_in_the_last_cycle": "75, 150, 200 to 225 and 300 °C", "where_the_film_loses_almost_only_Si,_which_can't_last": "175 °C", "at_375_°C_where_the_cycles_give_no_growth": {"left_on_each_nm2": {"CoH*": 5.1, "Co*": 5.0, "CoCl*": 3.0}}}, "rev-vdW-DF2, if every adsorbate crowds every other": {"50 to 650 °C": "no growth of CoSi2"}, "rev-vdW-DF2, if a metal atom can join or leave the film with one halogen, as at a kink": {"50 to 250 °C": "no growth of CoSi2", "275 to 450 °C": "no growth of CoSi2, with solid Co2P favoured", "475 to 550 °C": "etching, with solid Co2P favoured", "575 °C": "etching, with solid Co2P favoured; a dose converts or removes nearly all of the main solid within reach, so the amounts may depend on that assumed depth", "600 to 650 °C": "etching; a dose converts or removes nearly all of the main solid within reach, so the amounts may depend on that assumed depth"}}, "one_simulated_cycle": {"about": "Cycle 100 of rev-vdW-DF2's simulation at 400 °C, on each nm². Only the largest amounts are given.", "doses": [{"dose": "CoH(PF3)4", "gases_given_off_less_taken_up": {"H2(g)": 0.054, "PF3(g)": 0.011}, "left_after_its_purge": {"Co*": 5.0, "CoCl*": 4.2, "CoH*": 4.1, "P*": 1.2}, "change_in_solids": {"Co(s)": 0.085}}, {"dose": "SiHCl3", "gases_given_off_less_taken_up": {"SiCl2(g)": 1.4, "SiHCl3(g)": -1.3, "H2(g)": 0.68, "HCl(g)": 0.48, "CoCl2(g)": 0.01}, "left_after_its_purge": {"Co*": 5.0, "CoCl*": 5.0, "CoH*": 3.6, "P*": 1.2}, "change_in_solids": {"Co(s)": -0.24}}, {"dose": "H2", "gases_given_off_less_taken_up": {"HCl(g)": 0.81, "H2(g)": -0.71}, "left_after_its_purge": {"Co*": 5.0, "CoH*": 4.2, "CoCl*": 4.2, "P*": 1.2}, "change_in_solids": {"Co(s)": 0.16}}]}, "simulated_window_up_to_400_°C": {"rev-vdW-DF2": "none", "r²SCAN+rVV10": "none", "optB88-vdW": "none", "RPBE": "none", "agreement": "No functional has one.", "rev-vdW-DF2, if every adsorbate crowds every other": "none", "rev-vdW-DF2, if a metal atom can join or leave the film with one halogen, as at a kink": "none"}}